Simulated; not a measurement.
{"formula": "KLa2NbO6", "space_group": "C2/m", "property": "relaxed structure and formation energy", "method": {"name": "r²SCAN", "program": "dft", "known_error": "On oxides and halides in our tests, it missed measured formation enthalpies by 0.07 eV per atom and volumes by 1% on average. Its competing phases and elements may have used any of our builds. Put on one zero, their energies agreed within 0.13 meV per atom in nine of ten, but about one magnetic run in fifty ended in another state."}, "notes": ["A learned potential took the relaxation's first steps, and DFT finished it. No distortion of lower symmetry was looked for, except any that an order of spins or orbitals brings, so the crystal may be unstable against one.", "The hull is built from a list of measured and predicted phases of these elements, in the same method. Most of those were relaxed by a learned potential and then loosely by DFT, which in a few left the potential's cell as it was.", "In our tests the cohesive energies of 22 transition metals missed by 0.4 eV per atom on average, and a compound carries its elements' errors in proportion.", "A label such as La1 counts that element's sites, in the structure's order.", "The formation energy is relative to bcc K, double hcp La, bcc Nb and O₂ molecules.", "Our list of phases has no other structure of this formula, so none was compared.", "In a wide-gap oxide of Ti, V, Nb, Ta, Mo or W, the gap in r²SCAN is typically 0 to 15% below the measured edge of absorption, by our tests."], "values": {"formation_energy_eV_per_atom": -3.294, "energy_above_hull_meV_per_atom": 0, "cohesive_energy_eV_per_atom": 6.51, "band_gap_eV": 4.22, "gap_is_direct": true, "least_direct_gap_eV": 4.22, "density_g_per_cm3": 5.32, "volume_Å3_per_atom": 15.79, "magnetic_order": "none", "dimensions_of_bonding": 3, "is_polar": false, "nearest_neighbours_Å": {"Nb–O": 1.83, "La–O": 2.36, "K–O": 2.62}, "neighbours": {"K": "7 O at 2.62 to 2.99 Å [2 more O at 3.52 Å]", "La1": "8 O at 2.43 to 2.62 Å [LaO₈ cube]", "La2": "7 O at 2.36 to 2.58 Å", "Nb": "5 O (1 at 1.83, 2 at 1.94 and 2 at 2.00 Å) [NbO₅ square pyramid]", "O1": "4 La (2 at 2.36 and 2 at 2.43 Å)", "O2": "1 Nb at 1.83 Å, 1 La at 2.58 Å and 3 K (1 at 2.62 and 2 at 2.99 Å)", "O3": "1 Nb at 1.94 Å, 2 La at 2.50 and 2.51 Å and 2 K at 2.77 and 2.84 Å", "O4": "1 Nb at 2.00 Å and 3 La (1 at 2.54, 1 at 2.58 and 1 at 2.62 Å)"}, "shortest_distances_of_other_pairs_Å": {"K–K": 3.04, "K–Nb": 3.46, "La–Nb": 3.48, "K–La": 3.74, "La–La": 3.76}, "lowest_mixture_of_other_formulas": [{"formula": "La3NbO7", "space_group": "Pnma", "share_of_atoms": 0.733, "formation_energy_eV_per_atom": -3.578, "structure_is_from": "the Materials Project"}, {"formula": "K3NbO4", "space_group": "P-1", "share_of_atoms": 0.267, "formation_energy_eV_per_atom": -2.393, "structure_is_by_analogy": true}], "energy_above_that_mixture_meV_per_atom": -32}, "structure": {"cell": {"a": 12.763, "b": 5.788, "c": 8.9, "beta": 106.1}, "sites": [["K", "4i", 0.1149, 0, 0.4818], ["La", "4i", 0.1299, 0, 0.9279], ["La", "4i", 0.4105, 0, 0.7931], ["Nb", "4i", 0.3411, 0, 0.2973], ["O", "4g", 0, 0.2524, 0], ["O", "4i", 0.3224, 0, 0.4942], ["O", "8j", 0.0489, 0.2702, 0.7058], ["O", "8j", 0.2375, 0.2307, 0.1691]], "relaxed_in": "r²SCAN", "before_relaxation": {"source": "a calculated one from the Materials Project", "space_group": "C2/m", "cell": {"a": 12.841, "b": 5.829, "c": 8.971, "beta": 105.96}, "sites": [["K", "4i", 0.1154, 0, 0.4809], ["La", "4i", 0.1297, 0, 0.9283], ["La", "4i", 0.4116, 0, 0.7951], ["Nb", "4i", 0.3407, 0, 0.2969], ["O", "4g", 0, 0.2523, 0], ["O", "4i", 0.3229, 0, 0.4961], ["O", "8j", 0.0484, 0.2688, 0.7075], ["O", "8j", 0.2364, 0.2322, 0.1678]]}}, "notes_on_the_results": {"notes": ["Through its 8 O, La1 shares edges with 8 La and 3 Nb. Through its 7 O, La2 shares edges with 6 La and 1 Nb, and corners with 3 Nb. Through its 5 O, Nb shares edges with 4 La, and corners with 3 La. That count leaves out K.", "The relaxed crystal is itself among the listed phases, one from the Materials Project, and the Materials Project or the COD lists a sample in its space group.", "No moments survive from a start with parallel spins.", "The band gap is direct, at a point near k = (0.83, 0, 0.17). The valence bands are as high at the zone-boundary point k = (0.5, 0.5, −0.5), to within 0.01 eV. Here k is in the reciprocal axes of the conventional cell."]}, "run_times": {"relaxation_and_ground_state": ["r²SCAN single point (20 atoms, 30 k-points, spin-polarised): 20 s on 4 vCPUs (AMD EPYC).", "r²SCAN single point (20 atoms, 162 k-points): 12 s on 16 vCPUs (AMD EPYC).", "r²SCAN relaxation (20 atoms, 30 k-points, 7 steps): 10 s on 16 vCPUs (AMD EPYC).", "r²SCAN single point with band energies, 2 runs (20 atoms, 30 k-points): 8 s (bands at 31 k-points) and 16 s (bands at 79 k-points) on 16 vCPUs (AMD EPYC).", "Together these used 14 vCPU-minutes."]}}